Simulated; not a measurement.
{"formula": "LuCuGa2", "space_group": "Cmcm", "property": "electric field gradients and quadrupole couplings", "method": {"name": "r²SCAN", "program": "dft", "known_error": "In our tests on 74 crystals, 83 quadrupole couplings of various elements lay typically 10% from the measured ones, and within 25% four times in five, though small ones can be far off."}, "notes": ["The gradients are for atoms at rest. Vzz is the tensor's principal value of largest size. A coupling is the size of eQVzz/h, for the isotope's tabulated quadrupole moment Q (Stone, IAEA, INDC(NDS)-0833, 2021).", "Spin–orbit coupling is left out, which can move the gradients at and beside Lu. In our tests it moved some heavy elements' by next to nothing, and Bi's in Bi₂Se₃ by over half."], "caution": "Some of these results are doubtful; see the notes after them.", "structure": {"cell": {"a": 4.192, "b": 9.896, "c": 6.47}, "sites": [["Lu", "4c", 0, 0.0842, 0.25], ["Cu", "4c", 0, 0.7953, 0.25], ["Ga", "8f", 0, 0.3717, 0.0518]], "relaxed_in": "r²SCAN", "starting_structure": "a calculated one from the Open Quantum Materials Database"}, "values": {"sites": {"Lu": {"Vzz_1e21_V_per_m2": 0.84, "asymmetry": 0.01, "isotope": "175Lu", "quadrupole_coupling_size_MHz": 70.8, "highest_NQR_line_MHz": 15.2}, "Cu": {"Vzz_1e21_V_per_m2": 1.26, "asymmetry": 0.94, "Vzz_axis": "along c", "isotope": "63Cu", "quadrupole_coupling_size_MHz": 6.68, "highest_NQR_line_MHz": 3.8}, "Ga": {"Vzz_1e21_V_per_m2": 4.36, "asymmetry": 0.05, "isotope": "69Ga", "quadrupole_coupling_size_MHz": 18.0, "highest_NQR_line_MHz": 9.01}}}, "ground_state": {"method": "r²SCAN", "program": "dft", "energy_above_hull_meV_per_atom": 5, "magnetic_order": "none"}, "notes_on_the_results": {"notes": ["By Löwdin's projections, Cu's d orbitals hold 9.66 electrons, and dxy + dx²−y² − (dxz + dyz)/2 − dz² is 0.00, with z along the axis of Vzz. These counts move charge from anions to cations, so they compare only between sites with like neighbours, and to about 0.03 electron. A positive imbalance makes Vzz more positive, but uneven p orbitals, which aren't counted, often outweigh it.", "At Lu and Ga, a coarser mesh of k-points may change the gradient by up to a quarter, or by 0.04 × 10²¹ V/m² where it is small.", "Where the asymmetry is near 1, Vzz's sign and axis say little."]}, "run_times": {"this_property": ["r²SCAN single point with electric field gradients, 2 runs (8 atoms): 26 s (1,350 k-points) and 46 s (3,000 k-points) on 16 vCPUs (Intel Xeon).", "r²SCAN single point (8 atoms, 648 k-points): 1.7 min on 4 vCPUs (Intel Xeon).", "Together these used 26 vCPU-minutes."]}}